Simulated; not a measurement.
{"formula": "Y6Ru5Zn", "space_group": "Cmmm", "property": "Bader charges", "method": {"name": "r²SCAN, with Bader's analysis of the density", "program": "our DFT code", "known_error": "In our tests on over 100 crystals, our DFT code's and VASP's mean charges of an element differed by 0.01 e in the median, and by about 0.3 e at most, in perchlorates, where our DFT code's match a calculation with all the electrons."}, "notes": ["Sites are numbered by element in the order of the structure's list, and are given only where an element's atoms differ by 0.05 e or more.", "A Bader charge is not an oxidation state: in a salt it's usually smaller, and in an alloy it also counts how the atoms share the space.", "Our own script averages the atoms' charges, and gives any maximum of the density on a bond between two like atoms of a non-metal or metalloid to those atoms.", "Electrons between the atoms, as in an electride, count as an atom's unless the density has a maximum there."], "values": {"mean_charges_e": {"Y": 1.5, "Ru": -1.63, "Zn": -0.88}, "charges_of_unlike_sites_e": {"Ru1": -1.68, "Ru2": -1.58, "Ru3": -1.65}, "mean_basin_volumes_Å3": {"Y": 14.7, "Ru": 25.8, "Zn": 21.5}}, "structure": {"cell": {"a": 4.838, "b": 14.48, "c": 6.824}, "sites": [["Y", "4k", 0, 0, 0.2414], ["Y", "8n", 0, 0.3299, 0.2467], ["Ru", "2b", 0.5, 0, 0], ["Ru", "4i", 0, 0.1661, 0], ["Ru", "4j", 0, 0.1643, 0.5], ["Zn", "2c", 0.5, 0, 0.5]], "relaxed_in": "r²SCAN", "starting_structure": "a calculated one from the Alexandria database"}, "ground_state": {"method": "r²SCAN", "program": "our DFT code", "energy_above_hull_meV_per_atom": 5, "magnetic_order": "none"}, "run_times": {"this_property": ["Our DFT code, r²SCAN single point with Bader charges (12 atoms, 420 k-points): 17 s on 16 vCPUs (AMD EPYC)."]}}